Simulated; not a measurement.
{"series": "Ions by the loss of Cl from MF2Cl2, in the gas", "what_changes": "the central atom, M", "about": "These values are gathered from the members' own records, and the series may have further members that aren't given here. A pair of members is compared in the methods that have both. The methods disagree on it if two put it in opposite orders, each by more than any stated margin, and it's otherwise too close to tell if one is within that margin. Signs are counted likewise. A percentage is null where the mean size is within the margin. Agreement between methods doesn't show that they're right.", "quantities": [{"quantity": "the threshold at 0 K of dissociative attachment, with the electron on what is lost, in eV", "methods_and_checks": ["A threshold is the least energy that an electron has to bring for the parts at rest, with no barrier or resonance calculated, and a negative one means that the step gives out energy. Single points in PySCF, in a triple-zeta basis with diffuse functions (quadruple zeta for CCSD(T)), on ωB97X-D3(BJ) structures, with a shared spin–orbit shift and, unless the value is vertical, zero-point energy. A member may never have been made. Each ion has the lowest form that any start reached. Other isomers weren't searched for, and may lie lower. Thresholds of attachment aren't checked against measurements."], "members": [{"member": "e⁻ + TiF2Cl2 → TiF2Cl + Cl⁻", "ωB97M-V": 0.18, "PBE0-D3(BJ)": 0.39, "r²SCAN-D4": 0.71, "B2GP-PLYP-D3(BJ)": 0.49, "CCSD(T)": 0.47}, {"member": "e⁻ + ZrF2Cl2 → ZrF2Cl + Cl⁻", "ωB97M-V": 1.41, "PBE0-D3(BJ)": 1.45, "r²SCAN-D4": 1.48, "B2GP-PLYP-D3(BJ)": 1.52, "CCSD(T)": 1.48}, {"member": "e⁻ + HfF2Cl2 → HfF2Cl + Cl⁻", "ωB97M-V": 1.71, "PBE0-D3(BJ)": 1.69, "r²SCAN-D4": 1.72, "B2GP-PLYP-D3(BJ)": 1.77, "CCSD(T)": 1.73}, {"member": "e⁻ + NbF2Cl2 → NbF2Cl + Cl⁻", "ωB97M-V": 0.47, "PBE0-D3(BJ)": 0.57, "r²SCAN-D4": 0.66, "B2GP-PLYP-D3(BJ)": 0.6, "CCSD(T)": 0.53}, {"member": "e⁻ + TaF2Cl2 → TaF2Cl + Cl⁻", "ωB97M-V": 0.59, "PBE0-D3(BJ)": 0.8, "r²SCAN-D4": 0.85, "B2GP-PLYP-D3(BJ)": 0.72, "CCSD(T)": 0.57}, {"member": "e⁻ + MoF2Cl2 → MoF2Cl + Cl⁻", "ωB97M-V": -0.32, "PBE0-D3(BJ)": -0.16, "r²SCAN-D4": 0.0, "B2GP-PLYP-D3(BJ)": -0.15, "CCSD(T)": -0.27}, {"member": "e⁻ + WF2Cl2 → WF2Cl + Cl⁻", "ωB97M-V": 0.15, "PBE0-D3(BJ)": 0.2, "r²SCAN-D4": 0.3, "B2GP-PLYP-D3(BJ)": 0.25, "CCSD(T)": 0.1}, {"member": "e⁻ + RuF2Cl2 → RuF2Cl + Cl⁻", "note": "The methods disagree on the spin of RuF2Cl2: the quintet is lower in PBE0-D3(BJ), r²SCAN-D4 and B2GP-PLYP-D3(BJ), by up to 0.23 eV. The relaxed RuF2Cl2 is taken as the triplet in every method. The singlet of RuF2Cl2 lies too close to its triplet to be sure of its spin.", "ωB97M-V": -1.52, "PBE0-D3(BJ)": -1.34, "r²SCAN-D4": -1.07, "B2GP-PLYP-D3(BJ)": -1.32, "CCSD(T)": -1.42}, {"member": "e⁻ + IrF2Cl2 → IrF2Cl + Cl⁻", "ωB97M-V": -1.18, "PBE0-D3(BJ)": -0.85, "r²SCAN-D4": -0.54, "B2GP-PLYP-D3(BJ)": -0.97, "CCSD(T)": -1.06}, {"member": "e⁻ + CF2Cl2 → CF2Cl + Cl⁻", "ωB97M-V": -0.07, "PBE0-D3(BJ)": -0.16, "r²SCAN-D4": -0.25, "B2GP-PLYP-D3(BJ)": -0.18, "CCSD(T)": -0.08}, {"member": "e⁻ + SiF2Cl2 → SiF2Cl + Cl⁻", "ωB97M-V": 1.41, "PBE0-D3(BJ)": 1.28, "r²SCAN-D4": 1.24, "B2GP-PLYP-D3(BJ)": 1.33, "CCSD(T)": 1.42}, {"member": "e⁻ + GeF2Cl2 → GeF2Cl + Cl⁻", "ωB97M-V": 0.32, "PBE0-D3(BJ)": 0.34, "r²SCAN-D4": 0.28, "B2GP-PLYP-D3(BJ)": 0.4, "CCSD(T)": 0.48}, {"member": "e⁻ + SnF2Cl2 → SnF2Cl + Cl⁻", "ωB97M-V": -0.02, "PBE0-D3(BJ)": -0.02, "r²SCAN-D4": -0.08, "B2GP-PLYP-D3(BJ)": 0.0, "CCSD(T)": 0.1}], "agreement": {"margin": 0.05, "all methods": {"on_each_member's_sign": {"agree": 11, "disagree": 1, "too_close_to_tell": 1}, "on_each_pair's_order": {"agree": 67, "disagree": 3, "too_close_to_tell": 8}}, "PBE0-D3(BJ) against ωB97M-V": {"on_each_member's_sign": {"agree": 12, "disagree": 0, "too_close_to_tell": 1}, "on_each_pair's_order": {"agree": 73, "disagree": 0, "too_close_to_tell": 5}, "mean_difference": 0.0815, "mean_absolute_difference_as_percent_of_the_mean_size": 16.5, "mean_absolute_difference_in_changes_between_members_as_percent_of_their_mean_size": 14.3}, "r²SCAN-D4 against ωB97M-V": {"on_each_member's_sign": {"agree": 11, "disagree": 0, "too_close_to_tell": 2}, "on_each_pair's_order": {"agree": 70, "disagree": 3, "too_close_to_tell": 5}, "mean_difference": 0.167, "mean_absolute_difference_as_percent_of_the_mean_size": 32.8, "mean_absolute_difference_in_changes_between_members_as_percent_of_their_mean_size": 28.7}, "B2GP-PLYP-D3(BJ) against ωB97M-V": {"on_each_member's_sign": {"agree": 12, "disagree": 0, "too_close_to_tell": 1}, "on_each_pair's_order": {"agree": 73, "disagree": 1, "too_close_to_tell": 4}, "mean_difference": 0.102, "mean_absolute_difference_as_percent_of_the_mean_size": 18.3, "mean_absolute_difference_in_changes_between_members_as_percent_of_their_mean_size": 12.2}, "CCSD(T) against ωB97M-V": {"on_each_member's_sign": {"agree": 12, "disagree": 0, "too_close_to_tell": 1}, "on_each_pair's_order": {"agree": 71, "disagree": 0, "too_close_to_tell": 7}, "mean_difference": 0.0708, "mean_absolute_difference_as_percent_of_the_mean_size": 11.6, "mean_absolute_difference_in_changes_between_members_as_percent_of_their_mean_size": 9.4}}}, {"quantity": "the threshold at 0 K of dissociative ionisation, in eV", "methods_and_checks": ["A threshold is the least energy that an electron has to bring for the parts at rest, with no barrier or resonance calculated, and a negative one means that the step gives out energy. Single points in PySCF, in a triple-zeta basis with diffuse functions (quadruple zeta for CCSD(T)), on ωB97X-D3(BJ) structures, with a shared spin–orbit shift and, unless the value is vertical, zero-point energy. A member may never have been made. Each ion has the lowest form that any start reached. Other isomers weren't searched for, and may lie lower. The check that follows covers only the members that are marked as within it. On 16 measured thresholds of dissociative ionisation (of halomethanes, three hydrides and three carbonyls), ωB97M-V is off by a mean of 0.25 eV (2.1%), which passes the limit of 3% that was set beforehand, as do its trends."], "members": [{"member": "e⁻ + TiF2Cl2 → TiF2Cl⁺ + Cl + 2 e⁻", "ωB97M-V": 13.16, "PBE0-D3(BJ)": 13.16, "r²SCAN-D4": 13.21, "B2GP-PLYP-D3(BJ)": 13.19, "CCSD(T)": 13.24}, {"member": "e⁻ + ZrF2Cl2 → ZrF2Cl⁺ + Cl + 2 e⁻", "ωB97M-V": 12.9, "PBE0-D3(BJ)": 12.87, "r²SCAN-D4": 12.9, "B2GP-PLYP-D3(BJ)": 12.96, "CCSD(T)": 12.95}, {"member": "e⁻ + HfF2Cl2 → HfF2Cl⁺ + Cl + 2 e⁻", "ωB97M-V": 13.22, "PBE0-D3(BJ)": 13.17, "r²SCAN-D4": 13.25, "B2GP-PLYP-D3(BJ)": 13.24, "CCSD(T)": 13.22}, {"member": "e⁻ + NbF2Cl2 → NbF2Cl⁺ + Cl + 2 e⁻", "ωB97M-V": 12.44, "PBE0-D3(BJ)": 12.43, "r²SCAN-D4": 12.41, "B2GP-PLYP-D3(BJ)": 12.4, "CCSD(T)": 12.39}, {"member": "e⁻ + MoF2Cl2 → MoF2Cl⁺ + Cl + 2 e⁻", "ωB97M-V": 12.55, "PBE0-D3(BJ)": 12.6, "r²SCAN-D4": 12.62, "B2GP-PLYP-D3(BJ)": 12.54, "CCSD(T)": 12.51}, {"member": "e⁻ + WF2Cl2 → WF2Cl⁺ + Cl + 2 e⁻", "note": "The singlet of WF2Cl⁺ lies too close to its triplet to be sure of its spin.", "ωB97M-V": 12.15, "PBE0-D3(BJ)": 12.11, "r²SCAN-D4": 12.12, "B2GP-PLYP-D3(BJ)": 12.09, "CCSD(T)": 12.04}, {"member": "e⁻ + RuF2Cl2 → RuF2Cl⁺ + Cl + 2 e⁻", "note": "The methods disagree on the spin of RuF2Cl2: the quintet is lower in PBE0-D3(BJ), r²SCAN-D4 and B2GP-PLYP-D3(BJ), by up to 0.23 eV. The relaxed RuF2Cl2 is taken as the triplet in every method. The singlet of RuF2Cl2 lies too close to its triplet to be sure of its spin. Its own record has more doubts.", "ωB97M-V": 12.52, "PBE0-D3(BJ)": 12.38, "r²SCAN-D4": 12.38, "B2GP-PLYP-D3(BJ)": 12.34, "CCSD(T)": 12.38}, {"member": "e⁻ + IrF2Cl2 → IrF2Cl⁺ + Cl + 2 e⁻", "note": "The doublet of IrF2Cl⁺ lies too close to its quartet to be sure of its spin.", "ωB97M-V": 12.91, "PBE0-D3(BJ)": 12.97, "r²SCAN-D4": 13.09, "B2GP-PLYP-D3(BJ)": 12.86, "CCSD(T)": 12.92}, {"member": "e⁻ + CF2Cl2 → CF2Cl⁺ + Cl + 2 e⁻", "note": "It's within the check.", "ωB97M-V": 11.89, "PBE0-D3(BJ)": 11.91, "r²SCAN-D4": 11.88, "B2GP-PLYP-D3(BJ)": 11.83, "CCSD(T)": 11.95}, {"member": "e⁻ + SiF2Cl2 → SiF2Cl⁺ + Cl + 2 e⁻", "ωB97M-V": 13.44, "PBE0-D3(BJ)": 13.47, "r²SCAN-D4": 13.5, "B2GP-PLYP-D3(BJ)": 13.38, "CCSD(T)": 13.46}, {"member": "e⁻ + GeF2Cl2 → GeF2Cl⁺ + Cl + 2 e⁻", "ωB97M-V": 13.31, "PBE0-D3(BJ)": 13.31, "r²SCAN-D4": 13.37, "B2GP-PLYP-D3(BJ)": 13.29, "CCSD(T)": 13.34}, {"member": "e⁻ + SnF2Cl2 → SnF2Cl⁺ + Cl + 2 e⁻", "ωB97M-V": 13.09, "PBE0-D3(BJ)": 13.05, "r²SCAN-D4": 13.1, "B2GP-PLYP-D3(BJ)": 13.05, "CCSD(T)": 13.11}], "agreement": {"margin": 0.05, "all methods": {"on_each_member's_sign": {"agree": 12, "disagree": 0}, "on_each_pair's_order": {"agree": 60, "disagree": 2, "too_close_to_tell": 4}}, "PBE0-D3(BJ) against ωB97M-V": {"on_each_member's_sign": {"agree": 12, "disagree": 0}, "on_each_pair's_order": {"agree": 62, "disagree": 0, "too_close_to_tell": 4}, "mean_difference": -0.0125, "mean_absolute_difference_as_percent_of_the_mean_size": 0.3, "mean_absolute_difference_in_changes_between_members_as_percent_of_their_mean_size": 10.6}, "r²SCAN-D4 against ωB97M-V": {"on_each_member's_sign": {"agree": 12, "disagree": 0}, "on_each_pair's_order": {"agree": 61, "disagree": 0, "too_close_to_tell": 5}, "mean_difference": 0.0208, "mean_absolute_difference_as_percent_of_the_mean_size": 0.4, "mean_absolute_difference_in_changes_between_members_as_percent_of_their_mean_size": 14.7}, "B2GP-PLYP-D3(BJ) against ωB97M-V": {"on_each_member's_sign": {"agree": 12, "disagree": 0}, "on_each_pair's_order": {"agree": 61, "disagree": 1, "too_close_to_tell": 4}, "mean_difference": -0.0342, "mean_absolute_difference_as_percent_of_the_mean_size": 0.4, "mean_absolute_difference_in_changes_between_members_as_percent_of_their_mean_size": 11.5}, "CCSD(T) against ωB97M-V": {"on_each_member's_sign": {"agree": 12, "disagree": 0}, "on_each_pair's_order": {"agree": 62, "disagree": 0, "too_close_to_tell": 4}, "mean_difference": -0.00583, "mean_absolute_difference_as_percent_of_the_mean_size": 0.4, "mean_absolute_difference_in_changes_between_members_as_percent_of_their_mean_size": 13.4}}}, {"quantity": "the threshold at 0 K of dissociative attachment, with the electron on what remains, in eV", "methods_and_checks": ["A threshold is the least energy that an electron has to bring for the parts at rest, with no barrier or resonance calculated, and a negative one means that the step gives out energy. Single points in PySCF, in a triple-zeta basis with diffuse functions (quadruple zeta for CCSD(T)), on ωB97X-D3(BJ) structures, with a shared spin–orbit shift and, unless the value is vertical, zero-point energy. A member may never have been made. Each ion has the lowest form that any start reached. Other isomers weren't searched for, and may lie lower. Thresholds of attachment aren't checked against measurements."], "members": [{"member": "e⁻ + TiF2Cl2 → TiF2Cl⁻ + Cl", "note": "CCSD(T) is unsure, since its triples move it by 0.77 eV for this value. The singlet of TiF2Cl⁻ lies too close to its triplet to be sure of its spin.", "ωB97M-V": 2.31, "PBE0-D3(BJ)": 2.5, "r²SCAN-D4": 3.04, "B2GP-PLYP-D3(BJ)": 2.62, "CCSD(T)": 2.66}, {"member": "e⁻ + ZrF2Cl2 → ZrF2Cl⁻ + Cl", "ωB97M-V": 3.85, "PBE0-D3(BJ)": 3.96, "r²SCAN-D4": 4.12, "B2GP-PLYP-D3(BJ)": 3.89, "CCSD(T)": 3.76}, {"member": "e⁻ + HfF2Cl2 → HfF2Cl⁻ + Cl", "ωB97M-V": 4.0, "PBE0-D3(BJ)": 4.05, "r²SCAN-D4": 4.22, "B2GP-PLYP-D3(BJ)": 4.0, "CCSD(T)": 3.87}, {"member": "e⁻ + NbF2Cl2 → NbF2Cl⁻ + Cl", "note": "The doublet of NbF2Cl⁻ lies too close to its quartet to be sure of its spin.", "ωB97M-V": 2.76, "PBE0-D3(BJ)": 2.77, "r²SCAN-D4": 2.96, "B2GP-PLYP-D3(BJ)": 2.85, "CCSD(T)": 2.76}, {"member": "e⁻ + MoF2Cl2 → MoF2Cl⁻ + Cl", "ωB97M-V": 1.58, "PBE0-D3(BJ)": 1.7, "r²SCAN-D4": 1.96, "B2GP-PLYP-D3(BJ)": 1.68, "CCSD(T)": 1.51}, {"member": "e⁻ + WF2Cl2 → WF2Cl⁻ + Cl", "ωB97M-V": 2.39, "PBE0-D3(BJ)": 2.55, "r²SCAN-D4": 2.68, "B2GP-PLYP-D3(BJ)": 2.41, "CCSD(T)": 2.22}, {"member": "e⁻ + RuF2Cl2 → RuF2Cl⁻ + Cl", "note": "The methods disagree on the spin of RuF2Cl2: the quintet is lower in PBE0-D3(BJ), r²SCAN-D4 and B2GP-PLYP-D3(BJ), by up to 0.23 eV. The relaxed RuF2Cl2 is taken as the triplet in every method. CCSD(T) is unsure, since its triples move it by 0.71 eV for this value. Its own record has more doubts.", "ωB97M-V": -1.12, "PBE0-D3(BJ)": -0.77, "r²SCAN-D4": -0.33, "B2GP-PLYP-D3(BJ)": -0.96, "CCSD(T)": -1.15}, {"member": "e⁻ + IrF2Cl2 → IrF2Cl⁻ + Cl", "note": "The methods disagree on the spin of IrF2Cl⁻: the quartet is lower in r²SCAN-D4, by up to 0.10 eV. The relaxed IrF2Cl⁻ is taken as the doublet in every method.", "ωB97M-V": -0.79, "PBE0-D3(BJ)": -0.31, "r²SCAN-D4": 0.2, "B2GP-PLYP-D3(BJ)": -0.57, "CCSD(T)": -0.7}, {"member": "e⁻ + CF2Cl2 → CF2Cl⁻ + Cl", "ωB97M-V": 1.43, "PBE0-D3(BJ)": 1.57, "r²SCAN-D4": 1.44, "B2GP-PLYP-D3(BJ)": 1.38, "CCSD(T)": 1.4}, {"member": "e⁻ + SiF2Cl2 → SiF2Cl⁻ + Cl", "ωB97M-V": 2.22, "PBE0-D3(BJ)": 2.28, "r²SCAN-D4": 2.41, "B2GP-PLYP-D3(BJ)": 2.28, "CCSD(T)": 2.32}, {"member": "e⁻ + GeF2Cl2 → GeF2Cl⁻ + Cl", "ωB97M-V": 0.05, "PBE0-D3(BJ)": 0.16, "r²SCAN-D4": 0.19, "B2GP-PLYP-D3(BJ)": 0.13, "CCSD(T)": 0.19}, {"member": "e⁻ + SnF2Cl2 → SnF2Cl⁻ + Cl", "ωB97M-V": -0.56, "PBE0-D3(BJ)": -0.52, "r²SCAN-D4": -0.49, "B2GP-PLYP-D3(BJ)": -0.66, "CCSD(T)": -0.54}], "agreement": {"margin": 0.05, "all methods": {"on_each_member's_sign": {"agree": 10, "disagree": 1, "too_close_to_tell": 1}, "on_each_pair's_order": {"agree": 60, "disagree": 5, "too_close_to_tell": 1}}, "PBE0-D3(BJ) against ωB97M-V": {"on_each_member's_sign": {"agree": 11, "disagree": 0, "too_close_to_tell": 1}, "on_each_pair's_order": {"agree": 64, "disagree": 1, "too_close_to_tell": 1}, "mean_difference": 0.152, "mean_absolute_difference_as_percent_of_the_mean_size": 7.9, "mean_absolute_difference_in_changes_between_members_as_percent_of_their_mean_size": 7.0}, "r²SCAN-D4 against ωB97M-V": {"on_each_member's_sign": {"agree": 10, "disagree": 1, "too_close_to_tell": 1}, "on_each_pair's_order": {"agree": 61, "disagree": 4, "too_close_to_tell": 1}, "mean_difference": 0.357, "mean_absolute_difference_as_percent_of_the_mean_size": 18.6, "mean_absolute_difference_in_changes_between_members_as_percent_of_their_mean_size": 16.6}, "B2GP-PLYP-D3(BJ) against ωB97M-V": {"on_each_member's_sign": {"agree": 11, "disagree": 0, "too_close_to_tell": 1}, "on_each_pair's_order": {"agree": 64, "disagree": 2}, "mean_difference": 0.0775, "mean_absolute_difference_as_percent_of_the_mean_size": 5.3, "mean_absolute_difference_in_changes_between_members_as_percent_of_their_mean_size": 6.3}, "CCSD(T) against ωB97M-V": {"on_each_member's_sign": {"agree": 11, "disagree": 0, "too_close_to_tell": 1}, "on_each_pair's_order": {"agree": 64, "disagree": 2}, "mean_difference": 0.015, "mean_absolute_difference_as_percent_of_the_mean_size": 5.3, "mean_absolute_difference_in_changes_between_members_as_percent_of_their_mean_size": 7.7}}}]}